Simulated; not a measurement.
{"formula": "MgH2P2O7", "space_group": "C2/c", "property": "refractive index and optical absorption", "method": {"name": "r²SCAN by independent particles, moved to HSE06's gap, without excitons, local fields, phonons or spin–orbit coupling", "program": "dft", "known_error": "In our tests on 54 crystals with direct gaps over 1.2 eV, it missed the refractive index measured below the gap by 3% on average, while Abbe numbers were about a quarter too high, and absorption near the edge was often only half the measured."}, "notes": ["The onsets share the error of HSE06's gap. In our tests on 19 crystals other than halides to which it gave over 6 eV, HSE06 missed the measured gap, mostly an edge of absorption, by 0.65 eV on average, and was usually too narrow.", "The remaining notes are on the crystal's structure and ground state.", "The gap in r²SCAN is typically 20 to 30% too narrow, by our tests."], "values": {"refractive_index_at_long_wavelengths": 1.57, "electronic_permittivity": 2.48, "refractive_index_at_589_nm": 1.58, "refractive_index_at_589_nm_by_polarisation": {"at 46° from a": 1.56, "at 35° from c": 1.56, "along b": 1.63}, "birefringence_at_long_wavelengths": 0.07, "birefringence_at_589_nm": 0.072, "abbe_number": 92, "onset_of_direct_absorption_at_1_per_μm_eV": 8.37, "onset_above_band_gap_eV": 0.43, "onset_of_direct_absorption_at_10_per_μm_eV": 9.61, "direct_absorption_at_589_nm_per_μm": 0, "efficiency_of_an_ideal_solar_cell_0.5_μm_thick_by_direct_absorption_percent": 0.0}, "structure": {"cell": {"a": 6.915, "b": 7.722, "c": 9.248, "beta": 101.45}, "sites": [["Mg", "4a", 0, 0, 0], ["H", "8f", 0.1932, 0.2939, 0.1335], ["P", "8f", 0.1739, 0.3742, 0.6879], ["O", "4e", 0, 0.5308, 0.25], ["O", "8f", 0.0999, 0.2138, 0.6081], ["O", "8f", 0.1702, 0.1719, 0.1661], ["O", "8f", 0.2395, 0.0124, 0.894]], "relaxed_in": "r²SCAN", "starting_structure": "a guess, made by putting other elements into another crystal's structure, and relaxing or resizing it with learned potentials"}, "ground_state": {"method": "r²SCAN", "program": "dft", "energy_above_hull_meV_per_atom": 0, "magnetic_order": "none"}, "notes_on_the_results": {"notes": ["Every transition is moved up by 1.20 eV, which makes the least direct gap 7.99 eV, as in HSE06. The band gap in HSE06 is 7.94 eV, and without phonons nothing is absorbed between the two.", "The transition across r²SCAN's least direct gap, at Γ, is weak: its Kane energy 2|p|²/m is 0.32 eV, as a mean over polarisations. The first transition at that point whose mean Kane energy is 1 eV or more lies 0.91 eV higher.", "Direct absorption that is under 1 per μm, but can still matter in a thick piece, begins at the least direct gap of 7.99 eV.", "Some polarisation reaches 1 per μm at 8.26 eV, and at 8.39 eV all of them do, a spread of 0.13 eV. The first polarisation lies at 25° from a and the last at 3° from c, 57° apart.", "Up to 15 eV, the mean ε₂, smoothed by 0.1 eV, has a peak of 3.6 at 11.9 eV."]}, "run_times": {"this_property": ["HSE06 single point with band energies (24 atoms, 30 k-points, bands at 4 k-points): 25 s on 16 vCPUs (Intel Xeon).", "r²SCAN single point with independent-particle optics (24 atoms, 72 k-points, 36-point k-mesh for the optics, 130 bands, k·p interpolation between the k-points): 80 s on 4 vCPUs (Intel Xeon).", "r²SCAN single point with independent-particle optics (24 atoms, 72 k-points, 1 k-point for the optics, 46 empty bands): 29 s on 4 vCPUs (Intel Xeon).", "Together these used 14 vCPU-minutes."]}}